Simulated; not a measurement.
{"formula": "MgF2", "space_group": "P4_2/mnm", "property": "the cohesive energy, and the share of it that comes from correlation", "method": {"name": "AFQMC on cohesion, starting from the crystal as relaxed in r²SCAN", "program": "Our DFT code; VASP 6.6.1", "as_run": ["Our DFT code calculated the energy by auxiliary-field quantum Monte Carlo (AFQMC) for the structure that r²SCAN relaxed, in a supercell of 12 atoms at one k-point, with a basis made from PBEsol's orbitals. VASP carried it to the infinite crystal by the random-phase approximation (RPA) on Hartree–Fock orbitals."], "by_quantity": ["cohesive energy: AFQMC"], "in_general": "Auxiliary-field quantum Monte Carlo (AFQMC), without a constraint, in a supercell of up to 168 electrons, carried to the infinite crystal by Hartree–Fock and the random-phase approximation (RPA). It leaves out vibrations and spin–orbit coupling. Our DFT code does the random walk, with harder atomic datasets than a ground state's, at their own cutoff. VASP gives Hartree–Fock and the RPA. Our own scripts choose the supercells, extrapolate in the basis and the k-mesh, and add the parts.", "caveats": ["The error is judged from tests against measurements, the walk's noise and the supercell's shape."]}, "notes": ["Our DFT code calculated the energy by auxiliary-field quantum Monte Carlo (AFQMC) for the structure that r²SCAN relaxed, in a supercell of 12 atoms at one k-point, with a basis made from PBEsol's orbitals. VASP carried it to the infinite crystal by the random-phase approximation (RPA) on Hartree–Fock orbitals.", "The error is judged from tests against measurements, the walk's noise and the supercell's shape. Much of it cancels between two forms of one formula, whose corrections have differed by about 0.02 eV per atom in our runs. The walk had 208 orbitals, and was carried to a complete basis by walking with more for each electron in a cell of 6 atoms."], "caution": "Some of these results are doubtful; see the notes after them.", "values": {"cohesive_energy_by_AFQMC_in_eV_per_atom": 4.99, "correction_by_AFQMC_to_the_cohesive_energy_in_eV_per_atom": 0, "share_of_the_cohesive_energy_that_comes_from_correlation_in_%": 23}, "structure": {"cell": {"a": 4.622, "c": 3.047}, "sites": [["Mg", "2a", 0, 0, 0], ["F", "4f", 0.3029, 0.3029, 0]], "relaxed_in": "r²SCAN", "starting_structure": "a measured one from the Crystallography Open Database"}, "notes_on_the_results": {"notes": ["Cohesive energy by AFQMC: 4.99 ± 0.06 eV per atom, from free atoms that are calculated in the same way, without zero-point motion.", "r²SCAN itself gives 4.99 eV per atom, so the correction by AFQMC is 0.00 ± 0.06.", "That correction is no more than its error, so it doesn't settle whether the two methods disagree.", "On the same structure, Hartree–Fock gives 3.84 eV per atom, and with the RPA's correlation on its orbitals it gives 4.79. The walk adds 0.20 to that, since the RPA overstates the free atoms' correlation more than the crystal's. So correlation gives 23 ± 1% of the cohesive energy."], "on_the_method": {"uncertainty_of_the_calculation": {"cohesive energy": "0.06 eV per atom"}}}, "run_times": {"this_calculation": ["Our DFT code, PBEsol ground state (6 atoms, 36 k-points): 1 s on 4 vCPUs (Intel Xeon).", "Our DFT code, free-projection AFQMC energy with its PBEsol orbitals, 2 runs (1 k-point): 5.9 min (12 atoms, 64 correlated electrons, 208 orbitals, statistical error of 0.7 meV per atom) and 16 min (6 atoms, 32 correlated electrons, 368 orbitals, statistical error of 0.9 meV per atom) on 32 vCPUs (Intel Xeon).", "Our DFT code, free-projection AFQMC energy with its PBEsol orbitals, 2 runs (6 atoms, 1 k-point, 32 correlated electrons): 77 s (104 orbitals, statistical error of 0.8 meV per atom) and 4.8 min (192 orbitals, statistical error of 0.9 meV per atom) on 16 vCPUs (Intel Xeon)."]}}